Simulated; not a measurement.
{"title": "A matched pair for the selective deposition of Ru: Ru(EtCp)(dmpd), with pyridine as the inhibitor, on Ru(0001) and on SiO₂", "precursor": "Ru(EtCp)(dmpd) [(2,4-dimethylpentadienyl)(ethylcyclopentadienyl)ruthenium]", "inhibitor": "pyridine", "co-reactant": "H₂ [hydrogen]", "series": ["Selective deposition: each precursor, after pyridine, on two surfaces. The first is bare Ru(0001), and the second is amorphous SiO₂ with 4.1 OH per nm²", "Selective deposition: Ru(EtCp)(dmpd) [(2,4-dimethylpentadienyl)(ethylcyclopentadienyl)ruthenium], after each inhibitor, on two surfaces. The first is bare Ru(0001), and the second is amorphous SiO₂ with 4.1 OH per nm²"], "method": "Plane-wave PAW DFT, on periodic slabs. Learned potentials quenched any glass and proposed the poses and paths, and r²SCAN+rVV10 refined the lowest, so it gives the structures, bond lengths and charges. The other functionals' energies are single points on those structures, with hybrids only where the slab has a gap. A lower pose or path may exist, and only a few sorts of first reaction were searched. On a layer those were up to three sorts at what is left of the surface, and one attack on the inhibitor.", "known_errors": "Such calculations failed our test of whether they predict a measured selectivity. A kinetic rule, which we fixed beforehand, turned their energies into a call of growth on one surface, on the other, or with no selectivity. It was right for 22 of 50 published cases (44%), where always saying “no selectivity” is right for 25. Of the 25 selective cases it got 6 and had 3 backwards, and it called 9 of the other 25 selective. Where all the functionals agreed it was right for 19 of 38. On 24 further cases it got 11, as does that same guess. This tests the slabs, the energies and that rule together, and says nothing of any one energy's accuracy. The simpler comparisons of rates that are given here weren't tested themselves, and neither they nor the methods' agreement should be read as a forecast of whether or where a film grows. Each surface is one small, ideal patch, which is taken to stay as it is. A rate is that of the most reactive site that was found, however scarce, so a face with few such sites can seem as reactive as one with many. Steps, grain boundaries, dirt, later reactions, the precursor's decomposition in the gas and the growth of nuclei are left out, so a ratio of first steps' rates isn't a film's selectivity. This method's transition states missed our check against measurements: r²SCAN+rVV10 put 18 of 19, mostly of small molecules on silicon and metals, lower against the gas than experiments do, and was off by 0.38 eV on average (76% of their mean size, or 3.7 decades in a rate at 250 °C), and rev-vdW-DF2 by 0.30 eV (59%). A second check judged r²SCAN+rVV10's mean errors by pass marks that we fixed beforehand. Its measurements are mostly of small molecules, and its desorptions mostly of weakly bound ones, near 200 K. The 55 free-energy barriers to desorption from metals were 22% off, mostly too high, which passes, but is no better than guessing one value for all (rev-vdW-DF2 was 30% off, mostly too low, and misses). Without Au and Ag r²SCAN+rVV10's error is 32%, which would miss. The 31 on bare oxides and graphite were 18% off, which passes (rev-vdW-DF2 was 29% off, and misses). The 20 prefactors of desorption were 1.5 decades off, mostly too high, which only just passes, but is no better than guessing one value for all. The 16 free-energy barriers to a first reaction on metals were 26% off, mostly too low, which misses (rev-vdW-DF2 was 26% off, mostly too low, and misses). The 14 free-energy barriers to a layer's decomposition on metals were 51% off, mostly too high, which misses, and is no better than guessing one value for all (rev-vdW-DF2 was 50% off, and misses). The worst was four times too high, in a perfect layer that left its fragments no free site, and 3 more layers gave no value. The 10 chances that a precursor reacts at a collision were 4.2 decades off, too high in 8, which misses, and is no better than guessing one value for all (rev-vdW-DF2 was 4.0 decades off, too high in 8, and misses). About half of those references are our estimates from the dose that saturates a face, whereas the calculation is for its best site. The 12 chances that H₂ or CH₄ reacts at a collision with a metal were 1.6 decades off, too high in 12, which passes (rev-vdW-DF2 was 1.0 decades off, too high in 10, and passes). The 43 full layers' densities were 27% off, which misses. On metals the outcome was right for 42 of 43 molecules that react on heating, and 18 of 27 that leave whole, which misses. Another 5 of its slowest cases hadn't ended. No rate was checked for a precursor of Mo, Ru or Hf, on a native oxide, or for any precursor on a layer. The SiO₂ slab isn't in its lowest form. The values here count from the slab as it was prepared, unless they say otherwise.", "definitions": "Energies are electronic ones, in eV, with no zero-point term. A binding energy, a top and a reaction energy count from the surface and the molecule apart, and are negative where they lie lower. A reaction's top is its highest saddle, or what stands in for one, and its products may lie higher still. Its barrier is that top above the whole molecule's bound state, as it's given. No barrier was searched between that state and the gas or a path's start, so the desorption barrier is taken as the binding's size. A reaction's values are those of the site where its path was followed, and its product may lie lower at another. A table of the fastest reaction's rates takes each method's own fastest at each temperature. But on a layer each reaction's way in from the gas was followed too, and gives the top where it's the harder step. A layer's loss counts from the intact layer, with any co-reactant apart. It's that of one of the better-held molecules, so a weaker one may go sooner, and the last ones later. A method that has no value for it is given r²SCAN+rVV10's in the fates. Those and the uptakes are a freshly dosed layer's, before any co-reactant. A star marks what is bound to the surface, and ·H a molecule or ligand that has taken up a hydrogen.", "rates": {"about": "Rates are by transition-state theory, from each named method's energies on r²SCAN+rVV10's structures, with a value for each temperature. The spread is the range of the methods' logarithms. rev-vdW-DF2 and optB88-vdW are close kin, so their agreement shows little. Gases are ideal, with their translation, rigid rotation, symmetry number and spin. Calculated vibrations are r²SCAN+rVV10's harmonic ones, of the whole molecule and of the surface's light atoms that it engages. A small imaginary one counts as real, and any under 50 cm⁻¹ is raised to that. Estimated vibrations come from a rule of ours, which turns a gas's rigid motions into soft vibrations and is fitted to calculated ones, so their prefactors are only typical ones. On 919 calculated states, most of them outside that fit, it misses the free energy's thermal part by 12% on average (about 13-fold in a rate at 280 °C), and by far more with bulky ligands, so it's shifted to match a like calculated state where there is one. For a bulky precursor that is bonded or reacting on an insulator's layer, that shift instead comes from fits of ours to how tightly its structure is held, made on about 4,000 calculated states. With each face left out in turn, they miss those states' thermal part by 5% on average (about threefold in a rate at 250 °C). They're less sure in the most crowded states, and at a top that is no saddle. On a conductor's layer the same fits are used, and are less sure, since they were made on insulators. They're corrected there by half of their mean miss on the clean face, for that precursor or else for others. Every site is taken to cover 0.2 nm², to match the calculated one, to ignore its neighbours and to trap each molecule that strikes it while it's empty. Desorption follows from that by detailed balance. “At once” marks a constant over kT/h, about 10¹³ s⁻¹, where this theory fails and no spread is given. A reaction's rate is how fast an unreacted site is converted for good, if that were its only reaction. A product can fall back until its by-product leaves, or until a further step uses it up, which is assumed to take a second. Only the time that a site spends unreacted is counted, so a rate can exceed that step's. A layer's group that leaves as a molecule counts as lost only once it's in the gas. An H atom that splits off an arriving molecule on a metal is assumed not to return. The rate includes the wait for a molecule, so it can't exceed the collisions, and methods that all reach that limit may still differ on the barrier. Tunnelling, other conformers and a weakly bound molecule's free gliding are left out, so the spread isn't the whole error. These are single steps on an ideal face, and not rates of growth.", "celsius": [150, 250, 350], "pressures_Pa": {"precursor": 10, "inhibitor": 100, "co-reactant": 100}}, "surfaces": {"Ru(0001)": {"is": "bare Ru(0001)", "work_function_eV": {"r²SCAN+rVV10": 5.15}}, "SiO₂": {"is": "amorphous SiO₂ with 4.1 OH per nm²", "note": "This is one patch of 1.5 nm² of one glass, whose sites differ from each other and from other patches'. It has strained small rings, and hollows about 5 Å deep.", "slab's_band_edges_from_the_vacuum_eV": {"r²SCAN+rVV10": {"highest_filled": -8.15, "lowest_empty": -1.93}, "HSE06-D3(BJ)": {"highest_filled": -9.09, "lowest_empty": -1.75}}}}, "precursor_on_the_clean_surfaces": {"Ru(0001)": {"cell": "1.01 nm², 64 atoms before the gas, 3×3 k-points and 510 eV", "doubts": ["Some of these results are doubtful; see the notes after them."], "whole_molecule": {"shortest_distances_Å": {"its Ru to the face's Ru": 2.6, "its C to the face's Ru": 2.1}, "its_most_stretched_bond": "Ru–C, by 100%", "bader_charge_of_the_bound_molecule_e": -0.73, "binding_energy_eV": {"r²SCAN+rVV10": -3.23, "rev-vdW-DF2": -2.71, "optB88-vdW": -2.52, "spread": "0.71 eV (22%)"}, "vibrations": "calculated", "desorption": {"log10_prefactor_per_second_at_250_C": 19.5, "log10_rate_constant_per_second": {"r²SCAN+rVV10": [-21.1, -13.4, -8.1], "rev-vdW-DF2": [-14.9, -8.3, -3.9], "optB88-vdW": [-12.7, -6.5, -2.3], "spread": [8.4, 6.9, 5.8]}}}, "fastest_reaction_by_r²SCAN+rVV10_at_250_C": {"equation": "Ru(EtCp)(dmpd) → C₁₄H₁₉Ru* + H*, by C–H scission", "doubts": ["Its top is the highest structure on the lowest way through all that DFT's search calculated, and may be no true saddle.", "Some of these results are doubtful; see the notes after them."], "sort": "scission of one of its C–H bonds", "lengths_at_its_top_Å": {"C–H, parting": 1.54}, "bader_charge_of_the_gas's_atoms_at_its_end_e": -1.09, "reaction_energy_eV": {"r²SCAN+rVV10": -3.53, "rev-vdW-DF2": -2.98, "optB88-vdW": -2.74, "spread": "0.79 eV (22%)"}, "vibrations": "calculated", "log10_prefactor_per_second_at_250_C": 13.0, "notes_on_the_results": {"doubts": ["An approximate top stands in for its transition state, so its rate is rough."]}}, "notes_on_the_results": {"doubts": ["The bound molecule comes within 2.5 Å of its periodic image, so its energy includes that contact.", "The bound molecule has a bond far longer than in the gas (Ru–C, by 100%), so it's only loosely called whole. Its binding, and the barriers that count from it, are those of a molecule that has already opened or partly come apart."]}}}, "inhibitor_on_the_clean_surfaces": {"Ru(0001)": {"cell": "1.01 nm², 64 atoms before the gas, 3×3 k-points and 510 eV", "whole_molecule": {"shortest_distances_Å": {"its N to the face's Ru": 2.08, "its C to the face's Ru": 2.15}, "its_most_stretched_bond": "C–N, by 4%", "bader_charge_of_the_bound_molecule_e": -0.53, "binding_energy_eV": {"r²SCAN+rVV10": -2.79, "rev-vdW-DF2": -2.39, "optB88-vdW": -2.14, "spread": "0.65 eV (23%)"}, "vibrations": "calculated", "desorption": {"log10_prefactor_per_second_at_250_C": 17.9, "log10_rate_constant_per_second": {"r²SCAN+rVV10": [-15.4, -9.0, -4.7], "rev-vdW-DF2": [-10.6, -5.1, -1.4], "optB88-vdW": [-7.6, -2.7, 0.6], "spread": [7.8, 6.3, 5.3]}}}, "fastest_reaction_by_r²SCAN+rVV10_at_250_C": {"equation": "pyridine → C₅H₄N* + H*, by C–H scission", "doubts": ["Some of these results are doubtful; see the notes after them."], "sort": "scission of one of its C–H bonds", "lengths_at_its_top_Å": {"C–H, parting": 1.62}, "bader_charge_of_the_gas's_atoms_at_its_end_e": -0.96, "reaction_energy_eV": {"r²SCAN+rVV10": -2.65, "rev-vdW-DF2": -2.24, "optB88-vdW": -1.93, "spread": "0.72 eV (27%)"}, "vibrations": "calculated", "log10_prefactor_per_second_at_250_C": 12.8, "notes_on_the_results": {"doubts": ["By r²SCAN+rVV10 at 250 °C its H could return within a second, so its rate holds only if that H is carried off."]}}}, "SiO₂": {"whole_molecule": {"shortest_distances_Å": {"its N to the face's H": 1.55}, "bader_charge_of_the_bound_molecule_e": 0.1, "binding_energy_eV": {"r²SCAN+rVV10": -1.17, "rev-vdW-DF2": -1.15, "optB88-vdW": -1.32, "HSE06-D3(BJ)": -1.28, "ωB97M-V": -1.12, "spread": "0.20 eV (17%)"}, "vibrations": "calculated", "desorption": {"log10_prefactor_per_second_at_250_C": 16.7, "log10_rate_constant_per_second": {"r²SCAN+rVV10": [3.8, 6.3, 7.9], "rev-vdW-DF2": [4.1, 6.5, 8.1], "optB88-vdW": [2.1, 4.9, 6.8], "HSE06-D3(BJ)": [2.5, 5.3, 7.1], "ωB97M-V": [4.4, 6.7, 8.3], "spread": [2.3, 1.8, 1.5]}}}, "reactions": "None was found, of the sorts that are searched."}}, "inhibitor_layers": {"Ru(0001)": {"form": "a layer of C₅H₄N from pyridine, held by C–Ru and N–Ru bonds (pyridine → C₅H₄N* + ½ H₂)", "molecules_in_the_cell": 8, "molecules_per_nm2": 5.1, "height_Å": 5.2, "bonds_to_the_face": {"N–Ru": {"for_each_molecule": 1.2, "mean_Å": 2.16}, "C–Ru": {"for_each_molecule": 1.4, "mean_Å": 2.13}}, "share_of_the_face_hidden_from_above": 0.98, "widest_opening_from_above_Å": 0.4, "widest_opening_with_one_missing_Å": 1.7, "energy_of_adding_the_first_eV": {"r²SCAN+rVV10": -1.98, "rev-vdW-DF2": -1.7, "optB88-vdW": -1.46, "spread": "0.52 eV (26%)"}}, "SiO₂": {"form": "a layer of whole pyridine molecules (pyridine → pyridine*)", "doubts": ["Some of these results are doubtful; see the notes after them."], "molecules_in_the_cell": 3, "molecules_per_nm2": 2.1, "height_Å": 2.8, "hydrogen_bonds": {"the face's O–H to its N": {"for_each_molecule": 1.0, "mean_Å": 1.63}}, "share_of_the_face_hidden_from_above": 0.55, "widest_opening_from_above_Å": 5.6, "widest_opening_with_one_missing_Å": 5.7, "face's_protons_left_in_the_cell": {"O–H": 6}, "energy_of_adding_the_first_eV": {"r²SCAN+rVV10": -1.17, "rev-vdW-DF2": -1.15, "optB88-vdW": -1.32, "HSE06-D3(BJ)": -1.28, "ωB97M-V": -1.12, "spread": "0.20 eV (17%)"}, "notes_on_the_results": {"doubts": ["By r²SCAN+rVV10 this form wouldn't be taken up in 100 s at 100 Pa and then stay for a second, between 100 and 300 °C, so the layer may not form.", "The layer that we call full hides 55% of the face, not counting the face's own groups, and has an opening 5.6 Å wide. One more molecule can be added, and only our criterion on its energy stops the layer there."]}}}, "precursor_on_a_full_layer": {"Ru(0001)": {"cell": "1.57 nm², with 180 atoms in the slab and its layer, 2×2 k-points and a cutoff of 510 eV", "whole_molecule": {"shortest_distances_Å": {"its C to an inhibitor's H": 2.6}, "height_of_its_Ru_above_the_undisturbed_layer's_highest_heavy_atom_Å": 3.6, "bader_charge_of_the_bound_molecule_e": 0.01, "binding_energy_eV": {"r²SCAN+rVV10": -0.6, "rev-vdW-DF2": -0.5, "optB88-vdW": -0.72, "spread": "0.22 eV (37%)"}, "vibrations": "estimated", "desorption": {"log10_rate_constant_per_second": {"r²SCAN+rVV10": ["at once", "at once", "at once"], "rev-vdW-DF2": ["at once", "at once", "at once"], "optB88-vdW": [11.7, "at once", "at once"]}}}}, "SiO₂": "It wasn't calculated, since this layer isn't shown to stay at any of these temperatures, by any of the methods."}, "precursor_on_a_layer_with_one_molecule_missing": {"Ru(0001)": {"cell": "1.57 nm², with 170 atoms in the slab and its layer, 2×2 k-points and a cutoff of 510 eV", "whole_molecule": {"shortest_distances_Å": {"its C to an inhibitor's H": 2.64}, "height_of_its_Ru_above_the_undisturbed_layer's_highest_heavy_atom_Å": 3.5, "bader_charge_of_the_bound_molecule_e": 0.02, "binding_energy_eV": {"r²SCAN+rVV10": -0.58, "rev-vdW-DF2": -0.49, "optB88-vdW": -0.7, "spread": "0.21 eV (36%)"}, "vibrations": "estimated", "desorption": {"log10_rate_constant_per_second": {"r²SCAN+rVV10": ["at once", "at once", "at once"], "rev-vdW-DF2": ["at once", "at once", "at once"], "optB88-vdW": [11.9, "at once", "at once"]}}}, "fastest_reaction_by_r²SCAN+rVV10_at_250_C": {"equation": "Ru(EtCp)(dmpd) → C₁₄H₁₉Ru* + H*, by C–H scission", "doubts": ["Some of these results are doubtful; see the notes after them."], "sort": "scission of one of its C–H bonds", "lengths_at_its_top_Å": {"C–H, parting": 1.89}, "reaction_energy_eV": {"r²SCAN+rVV10": 0.52, "rev-vdW-DF2": 0.75, "optB88-vdW": 0.53, "spread": "0.23 eV (44%)"}, "vibrations": "estimated", "log10_prefactor_per_second_at_250_C": 12.5, "notes_on_the_results": {"doubts": ["By r²SCAN+rVV10 at 250 °C its H could return within a second, so its rate holds only if that H is carried off.", "Its product has a RuC₁₄H₁₉ with no bond to the face or the layer. Whether that would stay wasn't calculated.", "The search met a form of the layer that lies 0.22 eV below the one that it was given, and its energies count from that."]}}, "notes_on_the_results": {"doubts": ["The search met a form of the layer that lies 0.22 eV below the one that it was given, and its energies count from that."]}}, "SiO₂": "It wasn't calculated, since this layer isn't shown to stay at any of these temperatures, by any of the methods."}, "comparison": {"about": "These are calculated steps on ideal slabs, and no forecast of whether or where a film grows, even where the methods agree. A rule that we built on such steps called 22 of 50 published cases of selective deposition rightly (44%), where always saying “no selectivity” gets 25. What follows comes from the same states as the rates above. The precursor's uptake is how often an empty site gains it for at least a second. Where the bound molecule stays that long, every collision is assumed to count, less any that a calculated saddle before that state turns back. Otherwise it's the collisions times the chance of its likeliest reaction that leaves its central atom there. It has a range where a product can fall back or carry that atom off, or where the whole molecule, if it ignored its neighbours, would fill most sites but leaves within a second, as the further step that uses that state up takes a second or no time. Where r²SCAN+rVV10 has a by-product leave within that second, its calculated exit is the further step, and gives no range. By our own criterion the inhibitor stays where a lone molecule takes the layer's form within 100 s at 100 Pa, and then can't return to the gas within a second. A form that loses an H to a metal, or an acidic one to a bare metallic nitride's N or a metal's adsorbed O (whose hop to the metal is assumed), stays instead unless it's over 0.2 eV uphill in free energy, with that H adsorbed or gone as H₂ at 0.1 Pa, and always where we lack the H's energy. The layer is then taken to be complete, unless heat removes one of its molecules, or takes one over the top of a scission on a metal (other than a β hydrogen's), within a second, which may only thin it, and the precursor then has no rate. Nor has it where a form that wouldn't last crosses such a top, or loses one of two fragments other than H, sooner than it returns to the gas. Otherwise, where no form stays the surface is taken to be clean, though a few molecules may still break there, and where only another form does, whose layer wasn't calculated, the precursor has no rate. A layer is full by our own cut-off on what a further molecule gains, and a missing molecule's site is as it was before the inhibitor came. Further bonds, cross-links and reactions of a molecule's leftover ligands are left out, and only a few sorts of loss were searched. A form that has given off a by-product is assumed not to return, though on a hydroxylated oxide it might, by taking a neighbouring OH's proton.", "the_inhibitor's_fate": {"Ru(0001)": {"note": "These leave out its decomposition, which has no calculated rate.", "r²SCAN+rVV10": ["stays unless it decomposes", "stays unless it decomposes", "stays unless it decomposes"], "rev-vdW-DF2": ["stays unless it decomposes", "stays unless it decomposes", "stays unless it decomposes"], "optB88-vdW": ["stays unless it decomposes", "stays unless it decomposes", "stays unless it decomposes"]}, "SiO₂": {"r²SCAN+rVV10": ["doesn't stay", "doesn't stay", "doesn't stay"], "rev-vdW-DF2": ["doesn't stay", "doesn't stay", "doesn't stay"], "optB88-vdW": ["doesn't stay", "doesn't stay", "doesn't stay"], "HSE06-D3(BJ)": ["doesn't stay", "doesn't stay", "doesn't stay"], "ωB97M-V": ["doesn't stay", "doesn't stay", "doesn't stay"]}}, "log10_of_the_precursor's_uptake_on_Ru(0001)_over_that_on_SiO₂": {"without the inhibitor": {"r²SCAN+rVV10": ["0.0 to 7.8", 7.1, 5.8], "rev-vdW-DF2": ["0.1 to 9.6", 8.1, 6.6], "optB88-vdW": ["0.0 to 4.3", 4.3, 3.4], "spread": [5.3, 3.8, 3.2]}}, "at_250_C": {"the inhibitor": "By r²SCAN+rVV10, on Ru(0001) the inhibitor stays unless it decomposes, and on SiO₂ it doesn't stay. On Ru(0001) no rate is given for the layer's loss by heat or H₂. The film's own surface is like Ru(0001), so in this model further doses of the inhibitor would fare on the film as they do there.", "without the inhibitor": "By r²SCAN+rVV10, on Ru(0001) the precursor binds by 3.2 eV and stays, and is assumed to be taken up at every collision, which is an upper limit, as any barrier on its way in is left out. On Ru(0001) its bound state already has a bond far longer than in the gas, and so is partly reacted. On SiO₂ the precursor is taken up by reacting (O–H* + Ru(EtCp)(dmpd) → O–Ru(EtCp)* + Hdmpd), at very roughly 10^-3 s⁻¹. On SiO₂ the top is approximate, so the rate is rough. Its calculated uptake is at least tenfold faster on Ru(0001) by all 3 methods."}}, "run_times": {"about": "Measured hours of all the calculations that this pair draws on, most of which other records share. A card is a GPU.", "programs": ["dft", "dft", "PET-MAD-S 1.6.0", "dft-python", "simple-dftd3 1.7"], "r²SCAN+rVV10": {"core_hours": 1658.97, "card_hours": 0.22}, "rev-vdW-DF2": {"core_hours": 167.75}, "optB88-vdW": {"core_hours": 169.04}, "HSE06-D3(BJ)": {"core_hours": 8.48, "card_hours": 0.14}, "ωB97M-V": {"core_hours": 1.06, "card_hours": 0.39}, "searches, and other runs": {"core_hours": 486.81, "card_hours": 0.22}}}